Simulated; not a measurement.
{"formula": "BaHgSn", "space_group": "P6_3/mmc", "property": "surface energy and work function", "of": {"face": "(1 0 -1 1)", "terminations": ["Ba, with Hg at 0.33 Å beneath it as cut", "Hg, with Sn at 1.31 Å beneath it as cut"]}, "method": {"name": "r²SCAN on a slab", "program": "dft", "known_error": "In our r²SCAN tests, work functions were 0.2 eV too low on average and up to 0.7 (37 faces of 16 crystals), and five elements' mean surface energies within 21% of measurement; compounds' are untested."}, "notes": ["The surface stress is rough: in our test on one face of a metal, it went from 0.8 to 1.9 N/m with the mesh and the thickness.", "The cut breaks 13.4 Ba–Hg (3.74 Å), 9.5 Ba–Sn (3.74 Å) and 3.8 Hg–Sn (2.85 Å) bonds per nm², for the two new faces together.", "The slab's two sides differ, so its energy and stress are their means, and any pair of numbers is in the order of the terminations.", "The slab is bare and stoichiometric. A learned potential (PET-OMat) chose its cut and starting positions, from which r²SCAN relaxed it, with its middle held. A reconstruction may have been missed, and no other thickness was tried.", "The values leave out spin–orbit coupling."], "caution": "Some of these results are doubtful; see the notes after them.", "structure": {"cell": {"a": 4.944, "c": 9.69}, "sites": [["Ba", "2a", 0, 0, 0], ["Hg", "2c", "1/3", "2/3", 0.25], ["Sn", "2d", "1/3", "2/3", 0.75]], "relaxed_in": "r²SCAN", "starting_structure": "a measured one from the Crystallography Open Database", "slab": {"atoms": 24, "thickness_A": 15.7, "surface_cell": {"a": 4.94, "b": 10.88, "gamma": 76.9}}}, "values": {"mean_surface_energy_J_per_m2": 0.66, "work_function_eV": [2.49, 3.8], "mean_tensile_surface_stress_averaged_over_directions_N_per_m": 0.8, "outer_atoms_move_out_from_slab_middle_A": [{"Ba": -0.3}, {"Hg": -0.77}]}, "ground_state": {"method": "r²SCAN", "program": "dft", "energy_above_hull_meV_per_atom": 0, "magnetic_order": "none"}, "notes_on_the_results": {"notes": ["Relaxing forms new Hg–Sn bonds of 3.02 Å in place of severed ones.", "It moves Hg atoms by up to 1.6 Å, so the values are of a face that has rearranged, and may no longer end as it was cut.", "Relaxed in a learned potential, the crystal itself gains a little by distorting, which may have lowered this surface energy by up to 0.04 J/m².", "Another cut of this face gives 0.59 J/m²."]}, "run_times": {"this_property": ["The learned potential PET-OMat, first guess at the structure, which DFT may not use (6 atoms): 10 s on 4 vCPUs (Intel Xeon).", "The learned potential PET-OMat, screening and relaxations of candidate slabs, 4 runs (at most 112 atoms): from 36 s (1 face) to 3.8 min (13 faces) on 16 vCPUs, summing to 7.1 min.", "r²SCAN relaxation in a fixed cell, 4 runs (cell with vacuum): from 37 s (24 atoms, 40 k-points, 7 steps) to 3.1 min (48 atoms, 16 k-points, 8 steps) on 16 vCPUs (AMD EPYC), summing to 6.6 min.", "r²SCAN single point, 7 runs: from 20 s (12 atoms, 539 k-points) to 2.2 min (48 atoms, 30 k-points, cell with vacuum) on 16 vCPUs, summing to 7.4 min.", "r²SCAN single point (6 atoms, 935 k-points): 80 s on 4 vCPUs (AMD EPYC).", "Together these used 5.7 vCPU-hours.", "These runs were for 4 cuts of its faces together."]}}